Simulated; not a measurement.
{"formula": "K2SrCdI6", "space_group": "R3", "property": "Bader charges", "method": {"name": "r²SCAN+rVV10, with Bader's analysis of the density", "program": "our DFT code", "known_error": "In our tests on over 100 crystals, our DFT code's and VASP's mean charges of an element differed by 0.01 e in the median, and by about 0.3 e at most, in perchlorates, where our DFT code's match a calculation with all the electrons."}, "notes": ["A Bader charge is not an oxidation state: in a salt it's usually smaller, and in an alloy it also counts how the atoms share the space.", "Our own script averages the atoms' charges, and gives any maximum of the density on a bond between two like atoms of a non-metal or metalloid to those atoms.", "The values leave out spin–orbit coupling.", "The remaining notes are on the crystal's structure and ground state.", "The gap of a halide in r²SCAN+rVV10 is typically 25 to 35% too narrow, by our tests.", "With spin–orbit coupling a gap in r²SCAN+rVV10 is usually too narrow, so it needn't be nearer the real one than the gap without."], "values": {"mean_charges_e": {"K": 0.84, "Sr": 1.54, "Cd": 0.95, "I": -0.7}, "mean_basin_volumes_Å3": {"K": 23.3, "Sr": 20.4, "Cd": 18.8, "I": 55.2}}, "structure": {"cell": {"a": 8.412, "c": 21.031}, "sites": [["K", "3a", 0, 0, 0], ["K", "3a", 0, 0, 0.4979], ["Sr", "3a", 0, 0, 0.2117], ["Cd", "3a", 0, 0, 0.7104], ["I", "9b", 0.0093, 0.4013, 0.4528], ["I", "9b", 0.0728, 0.7147, 0.291]], "relaxed_in": "r²SCAN+rVV10", "starting_structure": "a calculated one from the Alexandria database"}, "ground_state": {"method": "r²SCAN+rVV10", "program": "our DFT code", "energy_above_hull_meV_per_atom": 55, "magnetic_order": "none"}, "notes_on_the_results": {"notes": ["The basins leave out 3% of the cell, where the density is under 0.001 electrons per bohr³."]}, "run_times": {"this_property": ["Our DFT code, r²SCAN+rVV10 single point with Bader charges (10 atoms, 98 k-points): 85 s on 4 vCPUs (Intel Xeon)."]}}